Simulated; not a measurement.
{"material": "amorphous SiO₂/largely crystalline HfO₂ with an oxide layer of 75% Lu and 25% V", "family": "dipole layers between amorphous silica and largely crystalline hafnia", "design": {"dopant": "Lu", "codopant": "V", "share": 25}, "added_cations_1e14_per_cm2": {"Lu": 5.44, "V": 1.81}, "method": "Learned potentials made this structure. NEP89 quenched the two films, and PET-MAD relaxed them, and then, with every mass set to 25 u, melted the middle of the stack at 5000 K, held it at 3200 K for 4.5 ps, cooled it to 1400 K in 9 ps and then to 100 K, and relaxed it. r²SCAN at 500 eV (PAW, Γ point, dipole correction) then relaxed it for up to 12 steps, towards 0.12 eV/Å. Atoms tagged 0 stayed where the potentials put them, and those tagged 2 moved as one body. The undoped stacks' and crystalline oxides' values were calculated beforehand in the DFT code, with the same PAW files. A threshold shift is the vacuum step of a blank, which is the same stack with a layer of HfO₂, less this stack's.", "check_against_measurements": "This method missed its check: for six elements, differences between mean shifts were 0.32 V off, where 0.25 was allowed and predicting no change gives 0.44. That supports a large change's direction, and not its size. The other quantities are unchecked. No measured shift was compared for Lu. No measured shift was compared for V.", "limits": "There is no silicon channel, gate metal or fixed charge, and the layer was put at the interface by hand. The potentials have no explicit long-range electrostatics. PET-MAD's energies favour large dipoles more than r²SCAN's do, so it probably exaggerates differences between layers. The slab's free faces can set its gap. The melt's height is fixed by an assumed volume for each oxide, which the added thickness mostly repeats.", "note": "This is one small glass. Its step scatters from glass to glass by 0.6 to 1.2 V, depending on the layer, so only the mean of many is a prediction. A state's shares are as the DFT code divides it among the atoms, and another division would give other shares.", "zero_of_the_shifts": "The blank only adds HfO₂ to HfO₂, which should shift nothing, yet its vacuum step lies 0.26 ± 0.05 V from that of the stack with no layer, for an unknown cause. So the zero of these shifts is unsure by about that much, and those from the blank were mostly more negative than the measured ones. This layer's mean shift is negative from the blank and positive from the stack with no layer, so the calculation doesn't show which way it moves a threshold.", "threshold_shift_of_all_cells_V": {"mean": -0.107, "standard_error": 0.081, "cells": 127, "mean_from_the_stack_with_no_layer": 0.166}, "r2SCAN": {"vacuum_step_hafnia_less_silica_eV": -0.77, "slab_gap_eV": 3.174, "highest_filled_state_shares": {"Si": 0.03, "O": 0.93, "Hf": 0.0, "Lu": 0.04, "V": 0.0}, "lowest_empty_state_shares": {"Si": 0.01, "O": 0.29, "Hf": 0.02, "Lu": 0.01, "V": 0.67}, "threshold_shift_V": -0.77, "largest_force_left_eV_per_angstrom": 0.043, "dopants": {"Lu": {"effective_coordination_number": 5.45, "oxygen_bond_angstrom": 2.209, "share_of_its_oxygens_on_Si": 0.52, "share_of_its_oxygens_on_Hf": 0.52}, "V": {"effective_coordination_number": 3.7, "oxygen_bond_angstrom": 1.705, "share_of_its_oxygens_on_Si": 0.12, "share_of_its_oxygens_on_Hf": 0.38}}, "Si_O_Si_bridges": 39, "oxygens_on_one_Si": 18, "O_O_bonds": 0}, "structure_from_the_learned_potentials": {"cell_angstrom": [10.5, 10.5, 29.0], "elements": "Si O Si O O O O Si Si Si O Si Si O O O O O Si O O O Si Si O O Si O O Si Si O Si O O O O O Si O O Si O O O O O Si Si O O O O Si Si O O O O O O Si Si O O O O Si O Si O O O Hf Hf O Hf Hf O Hf Hf O O O O O O O O O Hf Hf Hf O O O O O O O Hf Hf Hf Hf O O O O Hf O O O Hf O O Hf O O O O O Hf O O O O O Hf O O O O Hf O Hf Hf Hf Hf O O O O O Hf Lu O O O O O Lu O V O O V Lu O Lu Lu O O O O Lu O", "tags": "1111100100001101100111010101011000010011100001010010110000011100101110112221112112112111112221111212111212121111121222121121221211121111121112211111111111111111111111", "positions_angstrom": [[6.84, 5.293, 9.522], [1.76, 7.346, 10.61], [0.352, 3.721, 10.422], [3.17, 4.345, 13.276], [9.834, 7.885, 10.731], [4.228, 0.771, 5.986], [3.615, 0.023, 8.34], [0.313, 6.761, 10.118], [8.544, 1.323, 6.102], [1.654, 8.799, 6.606], [7.317, 7.693, 6.083], [6.32, 3.353, 6.138], [7.092, 5.246, 12.436], [7.277, 0.987, 9.612], [10.498, 6.438, 8.527], [7.134, 5.993, 10.94], [0.064, 5.296, 10.76], [3.289, 8.769, 6.437], [4.272, 9.977, 6.955], [8.19, 9.421, 11.877], [9.688, 2.702, 10.854], [6.583, 6.235, 13.593], [1.027, 1.058, 5.817], [6.527, 2.438, 9.148], [3.034, 5.487, 8.003], [5.189, 2.316, 9.962], [7.544, 6.204, 6.726], [3.479, 6.847, 12.61], [8.376, 9.32, 7.966], [3.069, 3.614, 11.827], [8.262, 6.612, 16.46], [3.107, 3.1, 7.112], [0.102, 6.146, 6.947], [7.594, 2.522, 5.553], [7.888, 10.376, 5.686], [9.448, 5.692, 15.825], [9.104, 5.886, 6.419], [1.35, 9.315, 8.148], [3.144, 5.86, 13.835], [9.674, 10.374, 9.93], [4.139, 7.075, 10.009], [2.081, 4.222, 7.647], [1.308, 1.248, 7.423], [0.946, 4.78, 6.64], [2.177, 1.953, 5.039], [2.05, 0.765, 10.063], [8.712, 1.345, 7.746], [7.154, 9.939, 13.012], [7.343, 9.203, 6.686], [6.665, 4.953, 6.145], [0.367, 2.311, 13.919], [1.139, 9.95, 5.559], [3.459, 2.044, 12.004], [3.91, 5.577, 9.414], [8.544, 0.18, 8.87], [5.803, 9.532, 7.078], [6.145, 2.661, 7.616], [0.892, 7.412, 6.298], [7.179, 6.339, 8.304], [6.214, 3.902, 12.209], [1.196, 3.704, 8.98], [9.683, 9.411, 11.26], [2.012, 0.276, 8.534], [4.918, 3.121, 5.301], [3.361, 4.629, 10.621], [10.025, 1.533, 5.457], [3.663, 9.233, 11.577], [3.233, 7.709, 11.235], [7.469, 3.746, 9.56], [3.613, 2.255, 5.812], [5.332, 4.965, 9.077], [6.115, 8.82, 13.569], [1.888, 9.466, 22.112], [8.894, 7.794, 23.242], [0.154, 5.358, 21.634], [0.109, 6.149, 19.698], [8.966, 2.463, 21.011], [1.32, 1.289, 12.512], [8.903, 4.368, 22.14], [3.656, 5.45, 17.089], [5.41, 7.6, 19.438], [7.144, 6.549, 23.37], [4.783, 4.319, 18.184], [7.058, 0.877, 20.824], [5.392, 1.402, 22.817], [1.804, 1.878, 19.002], [0.293, 0.551, 16.808], [4.779, 7.135, 17.521], [8.938, 1.503, 19.164], [0.494, 8.879, 19.501], [3.635, 0.067, 22.649], [7.136, 0.066, 22.661], [5.391, 7.803, 23.236], [3.45, 8.665, 19.302], [3.635, 3.46, 20.405], [7.804, 8.016, 15.773], [5.677, 2.029, 18.949], [3.646, 8.989, 23.952], [7.952, 2.568, 14.353], [8.894, 1.398, 22.833], [1.967, 7.302, 19.379], [0.123, 0.419, 18.798], [3.693, 2.418, 18.284], [3.654, 5.361, 21.633], [3.654, 6.157, 19.756], [1.893, 1.402, 22.815], [6.737, 5.859, 19.584], [1.883, 6.896, 21.436], [6.806, 4.074, 18.442], [3.703, 1.061, 20.873], [0.271, 3.558, 16.401], [10.493, 8.484, 15.137], [1.908, 2.443, 21.046], [5.404, 4.375, 22.13], [8.773, 4.188, 18.371], [0.133, 0.064, 22.66], [5.385, 6.895, 21.43], [3.644, 6.547, 23.373], [6.164, 0.58, 12.338], [0.14, 8.984, 23.961], [7.272, 8.595, 19.834], [7.22, 0.124, 18.865], [7.134, 8.987, 23.961], [1.73, 6.211, 14.602], [1.903, 4.372, 22.131], [0.144, 6.544, 23.379], [7.168, 3.461, 20.504], [7.159, 5.359, 21.632], [0.159, 3.482, 20.604], [8.037, 0.035, 14.23], [6.615, 3.102, 16.597], [5.393, 9.467, 22.1], [5.93, 7.352, 15.088], [7.454, 0.656, 16.822], [10.354, 5.022, 17.636], [9.166, 7.901, 19.572], [5.36, 2.404, 21.062], [1.89, 7.798, 23.241], [3.386, 0.771, 17.128], [0.27, 10.105, 12.228], [0.213, 0.952, 20.867], [8.897, 6.891, 21.434], [8.888, 9.462, 22.115], [3.874, 9.36, 17.361], [9.596, 3.909, 14.535], [1.459, 3.292, 11.603], [2.455, 0.836, 14.06], [2.146, 8.249, 16.89], [6.864, 5.84, 16.544], [8.961, 9.626, 18.271], [4.307, 10.19, 13.864], [3.012, 3.446, 16.691], [1.551, 7.938, 15.246], [1.822, 5.831, 17.827], [9.069, 6.91, 17.846], [6.88, 1.803, 15.564], [4.251, 0.642, 10.615], [4.202, 6.015, 15.098], [1.624, 1.932, 15.79], [7.756, 2.536, 12.093], [5.426, 1.284, 14.953], [5.602, 9.558, 18.359], [2.489, 8.778, 14.226], [8.572, 4.61, 12.782], [9.07, 9.888, 15.949], [4.714, 8.963, 15.595]]}, "structure_after_r2SCAN": {"cell_angstrom": [10.5, 10.5, 29.0], "elements": "Si O Si O O O O Si Si Si O Si Si O O O O O Si O O O Si Si O O Si O O Si Si O Si O O O O O Si O O Si O O O O O Si Si O O O O Si Si O O O O O O Si Si O O O O Si O Si O O O Hf Hf O Hf Hf O Hf Hf O O O O O O O O O Hf Hf Hf O O O O O O O Hf Hf Hf Hf O O O O Hf O O O Hf O O Hf O O O O O Hf O O O O O Hf O O O O Hf O Hf Hf Hf Hf O O O O O Hf Lu O O O O O Lu O V O O V Lu O Lu Lu O O O O Lu O", "tags": "1111100100001101100111010101011000010011100001010010110000011100101110112221112112112111112221111212111212121111121222121121221211121111121112211111111111111111111111", "positions_angstrom": [[6.804, 5.28, 9.497], [1.704, 7.201, 10.617], [0.34, 3.628, 10.337], [3.088, 4.177, 13.187], [9.756, 7.75, 10.721], [4.228, 0.771, 5.986], [3.615, 0.023, 8.34], [0.26, 6.655, 10.122], [8.544, 1.323, 6.102], [1.654, 8.799, 6.606], [7.317, 7.693, 6.083], [6.32, 3.353, 6.138], [6.968, 5.056, 12.355], [7.318, 1.026, 9.649], [10.498, 6.438, 8.527], [6.981, 5.947, 10.942], [-0.006, 5.176, 10.711], [3.289, 8.769, 6.437], [4.272, 9.977, 6.955], [7.999, 9.275, 11.637], [9.696, 2.563, 10.691], [6.468, 5.913, 13.603], [1.027, 1.058, 5.817], [6.507, 2.44, 9.136], [3.034, 5.487, 8.003], [5.155, 2.245, 9.895], [7.544, 6.204, 6.726], [3.444, 6.716, 12.591], [8.376, 9.32, 7.966], [3.054, 3.473, 11.732], [8.19, 6.416, 16.163], [3.107, 3.1, 7.112], [0.102, 6.146, 6.947], [7.594, 2.522, 5.553], [7.888, 10.376, 5.686], [9.338, 5.486, 15.506], [9.104, 5.886, 6.419], [1.35, 9.315, 8.148], [3.014, 5.675, 13.753], [9.665, 10.288, 9.907], [4.11, 7.011, 10.016], [2.081, 4.222, 7.647], [1.308, 1.248, 7.423], [0.946, 4.78, 6.64], [2.177, 1.953, 5.039], [1.977, 0.7, 10.071], [8.712, 1.345, 7.746], [6.912, 9.652, 12.778], [7.343, 9.203, 6.686], [6.665, 4.953, 6.145], [0.283, 2.142, 13.643], [1.139, 9.95, 5.559], [3.45, 1.923, 11.91], [3.91, 5.521, 9.4], [8.544, 0.18, 8.87], [5.803, 9.532, 7.078], [6.145, 2.661, 7.616], [0.892, 7.412, 6.298], [7.179, 6.339, 8.304], [6.133, 3.706, 12.061], [1.194, 3.658, 8.923], [9.557, 9.276, 11.199], [2.012, 0.276, 8.534], [4.918, 3.121, 5.301], [3.368, 4.532, 10.564], [10.025, 1.533, 5.457], [3.489, 9.132, 11.55], [3.161, 7.586, 11.23], [7.458, 3.74, 9.541], [3.613, 2.255, 5.812], [5.32, 4.929, 8.996], [5.941, 8.491, 13.354], [1.73, 9.229, 21.715], [8.736, 7.558, 22.845], [-0.003, 5.121, 21.236], [-0.008, 5.94, 19.339], [8.782, 2.247, 20.608], [1.245, 1.111, 12.265], [8.745, 4.131, 21.742], [3.583, 5.189, 17.066], [5.347, 7.462, 19.099], [6.986, 6.312, 22.973], [4.79, 3.953, 17.984], [6.958, 0.715, 20.477], [5.234, 1.165, 22.419], [1.624, 1.602, 18.637], [0.115, 0.33, 16.436], [4.789, 6.91, 17.187], [8.769, 1.298, 18.758], [0.328, 8.684, 19.188], [3.477, -0.17, 22.252], [6.978, -0.171, 22.263], [5.233, 7.566, 22.838], [3.37, 8.407, 19.041], [3.464, 3.195, 20.029], [7.595, 7.794, 15.562], [5.449, 1.512, 18.631], [3.488, 8.752, 23.555], [7.894, 2.326, 14.062], [8.736, 1.161, 22.435], [1.786, 7.138, 18.98], [-0.062, 0.209, 18.43], [3.577, 2.125, 18.007], [3.496, 5.124, 21.235], [3.461, 5.841, 19.259], [1.735, 1.165, 22.417], [6.719, 5.77, 19.232], [1.725, 6.659, 21.038], [6.816, 4.079, 17.97], [3.526, 0.813, 20.489], [0.154, 3.335, 16.129], [10.229, 8.13, 14.981], [1.73, 2.2, 20.669], [5.247, 4.138, 21.732], [8.758, 3.961, 18.151], [-0.025, -0.173, 22.262], [5.227, 6.658, 21.032], [3.486, 6.31, 22.976], [5.85, 0.206, 12.099], [-0.018, 8.747, 23.563], [7.131, 8.474, 19.551], [7.02, -0.035, 18.517], [6.976, 8.75, 23.564], [1.551, 6.022, 14.397], [1.746, 4.135, 21.734], [-0.013, 6.307, 22.982], [6.98, 3.264, 20.064], [7.001, 5.122, 21.235], [0.006, 3.252, 20.222], [7.754, -0.174, 13.976], [6.564, 2.883, 16.274], [5.235, 9.23, 21.703], [5.709, 7.142, 14.964], [7.278, 0.429, 16.484], [10.268, 4.833, 17.331], [9.001, 7.723, 19.234], [5.227, 2.161, 20.664], [1.732, 7.561, 22.844], [3.205, 0.54, 16.777], [0.089, 9.953, 12.22], [0.021, 0.732, 20.485], [8.739, 6.654, 21.037], [8.73, 9.225, 21.718], [3.693, 9.163, 17.102], [9.521, 3.692, 14.283], [1.449, 3.173, 11.473], [2.327, 0.632, 13.822], [1.928, 8.085, 16.777], [6.861, 5.544, 16.424], [8.794, 9.407, 17.914], [4.109, 9.971, 13.651], [2.89, 3.27, 16.512], [1.322, 7.695, 15.113], [1.662, 5.664, 17.438], [9.026, 6.728, 17.515], [6.752, 1.578, 15.229], [4.288, 0.531, 10.579], [4.026, 5.79, 15.032], [1.507, 1.73, 15.542], [7.754, 2.406, 11.854], [5.27, 1.117, 14.648], [5.479, 9.297, 17.972], [2.185, 8.603, 14.102], [8.478, 4.438, 12.56], [8.894, 9.676, 15.654], [4.476, 8.74, 15.338]]}, "run_times": ["melt and quench of 2 cells with the learned potential PET-MAD, 64 runs (166 atoms): 2,154 to 5,784 s each on 4 vCPUs (AMD EPYC, Intel Xeon).", "r²SCAN relaxation, 128 runs (166 atoms): 105 to 1,331 s each on 16 vCPUs (AMD EPYC, Intel Xeon).", "HSE06 single point, 4 runs (166 atoms): 448 to 877 s each on 16 vCPUs (AMD EPYC, Intel Xeon)."]}